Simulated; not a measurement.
{"formula": "La2CF2", "space_group": "P-3m1", "property": "electric field gradients and quadrupole couplings", "method": {"name": "r²SCAN", "program": "dft", "known_error": "In our tests on 74 crystals, 83 quadrupole couplings of various elements lay typically 10% from the measured ones, and within 25% four times in five, though small ones can be far off."}, "notes": ["The gradients are for atoms at rest. Vzz is the tensor's principal value of largest size. A coupling is the size of eQVzz/h, for the isotope's tabulated quadrupole moment Q (Stone, IAEA, INDC(NDS)-0833, 2021)."], "structure": {"cell": {"a": 3.948, "c": 6.756}, "sites": [["La", "2d", "1/3", "2/3", 0.219], ["C", "1a", 0, 0, 0], ["F", "2d", "1/3", "2/3", 0.6133]], "relaxed_in": "r²SCAN", "starting_structure": "a calculated one from the Open Quantum Materials Database"}, "values": {"sites": {"La": {"Vzz_1e21_V_per_m2": 2.07, "asymmetry": 0.0, "Vzz_axis": "along c (towards a neighbouring F)", "isotope": "139La", "quadrupole_coupling_size_MHz": 10.3, "highest_NQR_line_MHz": 2.21}, "C": {"Vzz_1e21_V_per_m2": -0.036, "asymmetry": 0.0}, "F": {"Vzz_1e21_V_per_m2": 0.25, "asymmetry": 0.0}}}, "ground_state": {"method": "r²SCAN", "program": "dft", "energy_above_hull_meV_per_atom": 4, "magnetic_order": "none"}, "notes_on_the_results": {"notes": ["The remaining notes are on the crystal's structure and ground state.", "At its size, the gap in r²SCAN is typically 20 to 40% too narrow, by our tests, and can be under half the real one."]}, "run_times": {"this_property": ["r²SCAN single point with electric field gradients (5 atoms, 450 k-points): 8 s on 4 vCPUs (AMD EPYC)."]}}